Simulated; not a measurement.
{"material": "amorphous Si₆₈Al₁₈P₁₄ oxide", "nominal_atomic_percent": {"Al": 6.04, "O": 66.44, "P": 4.7, "Si": 22.82}, "how_its_cells_were_made": "The learned potential PET-MAD-S 1.6 cooled 6 melts of about 100 atoms (starting temperature 4200 to 4500 K) at 92 to 99 K/ps, with its pressure corrected to DFT's, to 45% of their starting temperature, and then to 300 K in a few ps. VASP, in r²SCAN+rVV10 without spin, then relaxed each glass's atoms and volume at 0 K. Springs kept the hot anions from pairing. So fast a quench leaves more disorder than a real glass has, and the composition may really crystallise or unmix.", "cell": "Number 1 of 6. One cell's values scatter about the glass's.", "atoms_in_the_cell": {"Al": 6, "O": 65, "P": 4, "Si": 23}, "structure": {"method": "A learned potential's quench, last relaxed in r²SCAN+rVV10 by our DFT code.", "cubic_cell_side_angstrom": 11.38, "positions_angstrom": {"Al": [[6.44, 2.02, 2.59], [6.53, 8.25, 3.78], [8.68, 0.27, 4.26], [1.8, 9.02, 3.91], [0.15, 3.96, 8.14], [7.07, 9.7, 8.58]], "O": [[7.43, 8.25, 7.73], [10.06, 8.31, 5.71], [7.59, 1.81, 3.95], [10.15, 6.39, 4.13], [7.6, 3.51, 10.61], [6.66, 3.72, 8.16], [9.28, 4.61, 0.91], [4.79, 2.01, 3.01], [5.67, 1.82, 9.7], [10.58, 6.06, 10.78], [10.02, 0.95, 5.1], [2.7, 9.81, 2.68], [6.37, 10.93, 7.62], [9.8, 7.1, 1.58], [6.65, 3.97, 5.5], [3.92, 2.99, 0.77], [2.64, 4.6, 10.56], [6.16, 6.03, 7.15], [0.66, 9.88, 5.01], [4.06, 11.1, 9.1], [8.31, 6.59, 5.86], [6.05, 9.52, 9.91], [0.05, 5.5, 1.83], [10.07, 7.96, 8.93], [6.28, 9.85, 3.1], [5.17, 4.33, 10.25], [8.75, 10.13, 9.1], [0.36, 2.77, 4.5], [8.36, 8.11, 3.86], [5.96, 7.0, 2.74], [2.79, 1.72, 5.2], [0.71, 7.9, 3.05], [7.0, 5.76, 0.63], [10.7, 9.96, 7.52], [1.89, 9.92, 0.18], [3.6, 8.69, 7.6], [6.64, 0.55, 1.67], [1.03, 7.77, 10.05], [7.68, 10.73, 5.32], [4.38, 5.55, 1.08], [0.53, 3.24, 9.68], [5.22, 0.45, 5.43], [2.97, 11.01, 6.69], [7.07, 3.41, 1.82], [2.91, 0.72, 1.46], [8.59, 10.81, 2.69], [7.17, 9.69, 0.83], [11.3, 5.69, 8.36], [4.48, 10.16, 0.65], [2.36, 2.92, 2.91], [10.96, 2.84, 6.99], [2.06, 4.0, 7.94], [2.87, 6.29, 6.94], [11.01, 9.96, 10.07], [6.08, 8.01, 5.41], [2.27, 4.29, 5.3], [2.84, 8.15, 5.02], [5.39, 7.76, 0.29], [7.39, 1.67, 6.47], [3.02, 2.11, 9.65], [1.06, 8.12, 6.95], [1.82, 10.02, 8.89], [9.19, 3.4, 5.26], [4.41, 4.19, 6.81], [4.27, 1.73, 7.44]], "P": [[10.24, 5.78, 0.84], [9.18, 7.38, 4.88], [7.18, 10.58, 2.1], [10.09, 9.53, 8.89]], "Si": [[6.29, 3.32, 9.67], [3.5, 2.11, 2.07], [1.2, 9.41, 10.22], [2.65, 7.83, 6.56], [10.51, 2.44, 5.5], [3.01, 10.49, 1.28], [5.68, 6.53, 1.25], [3.82, 0.89, 6.12], [1.96, 2.91, 4.47], [0.02, 9.14, 6.24], [3.2, 10.19, 8.07], [5.72, 9.31, 0.04], [2.11, 3.42, 9.58], [4.03, 4.4, 0.03], [7.71, 2.76, 5.33], [6.66, 0.2, 6.22], [11.0, 6.84, 2.79], [5.98, 4.47, 6.9], [11.2, 6.86, 9.43], [7.64, 4.29, 0.65], [6.91, 7.32, 6.58], [4.29, 1.32, 8.99], [2.93, 4.72, 6.71]]}}, "density": {"method": "The volume that VASP's r²SCAN+rVV10 gave after the learned potential's quench.", "known_error": "It was 4% from the measured density (root mean square) in 45 oxide glasses and dense films.", "g_per_cm3": 2.22}, "thermal_conductivity": {"method": "Calculated by the harmonic theory of Allen and Feldman, in r²SCAN+rVV10 without spin, by our plane-wave PAW DFT code. That relaxed the cell's atoms again at its volume, to 0.003 eV/Å, and found its force constants by perturbation theory, at 500 eV and Γ. They were interpolated to 4×4×4 wavevectors, with the long-ranged forces of the Born charges. A mode's diffusivity sums its couplings to the others by the heat flux, and we gave that sum's delta function a Gaussian's standard deviation of 1.5 meV, which is four spacings of the lower half of the modes. The modes have Bose–Einstein statistics, and the structure is frozen at every temperature. Anharmonicity, the long free paths of sound waves, any electrons' heat and a film's interfaces are left out.", "known_error": "It usually reads low, and it failed its check on films. For about 55 bulk oxide glasses at room temperature, it gave a median 0.8 of the measured value, and 0.65 to 1.1 for eight in ten. About a quarter of those were measured as diffusivities, which we multiplied by our own heat capacities. For 19 oxide and nitride films the median was 0.8 too, but that range was 0.5 to 1.6, and it predicted the changes between one laboratory's films no better than assuming none. In–Zn and In–Ga–Zn oxides read 0.45 to 0.75, and no oxide of Hf or Zr could be checked. Other temperatures are nearly unchecked, and the cold values can be much lower still, as Si₃N₄'s was at 100 K.", "at_300_k_w_per_m_k": 0.899, "along_x_y_and_z_at_300_k_w_per_m_k": [0.866, 0.901, 0.93], "by_temperature_w_per_m_k": {"100 K": 0.464, "150 K": 0.632, "200 K": 0.749, "250 K": 0.834, "300 K": 0.899, "400 K": 0.989, "500 K": 1.05, "600 K": 1.08}}, "dielectric_response": {"method": "Perturbation theory in r²SCAN+rVV10 by our DFT code, on a shifted 2×2×2 mesh, with the ions' part from the harmonic modes at Γ. One soft mode can dominate that part in a cell.", "known_error": "These weren't themselves checked against measurements. In 356 oxide cells both constants were a median 2% above those of a method in VASP, whose static constant erred by about 25% against measured oxides. That one was 1.6 to 1.8 times too high for five of nine films with much La or Zr, and only 0.4 to 0.6 of the four highest measured constants, those of Nb₂O₅, SrTa₂O₆, LaLuO₃ and a bismuth borate.", "electronic_dielectric_constant": 2.14, "static_dielectric_constant": 3.82, "mean_born_charges_e": {"Al": 2.65, "O": -1.56, "P": 3.36, "Si": 3.15}}, "run_times": ["r²SCAN+rVV10 relaxation, perturbation theory with a field and Allen–Feldman sums in our DFT code (98 atoms): 386 s on 16 vCPUs (AMD EPYC)."]}